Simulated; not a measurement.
{"formula": "NaBr·2H2O", "space_group": "P2_1/c", "property": "lattice thermal conductivity", "of": {"temperature_K": 300}, "method": {"name": "the phonons' Boltzmann equation with three-phonon, four-phonon and isotope scattering, and wave-like tunnelling between branches, on forces from r²SCAN+rVV10", "program": "The DFT code, phono3py 4.13 and FourPhonon 1.3, with our own scripts for the force constants", "known_error": "In our tests near 300 K, some in PBEsol, crystals that were too anharmonic for this method or had imaginary modes came out at 0.3 to 4 times the measured value."}, "notes": ["The crystal is taken as perfectly ordered, and any mixing of its elements on one kind of site, as in a solid solution, would usually lower the conductivity, and greatly if their masses differ widely.", "An element's sites are numbered in the order in which the structure lists them.", "Wavevectors q are in the reciprocal axes of the conventional cell.", "The remaining notes are on the crystal's structure and ground state.", "The gap in r²SCAN+rVV10 is typically 20 to 30% too narrow, by our tests."], "caution": "Some of these results are doubtful; see the notes after them.", "values": {"conductivity_W_per_m_K": null}, "structure": {"cell": {"a": 6.553, "b": 10.271, "c": 6.637, "beta": 115.31}, "sites": [["Na", "4e", 0.0099, 0.1674, 0.4533], ["O", "4e", 0.2073, 0.6851, 0.8303], ["O", "4e", 0.2211, 0.0115, 0.7234], ["H", "4e", 0.2183, 0.5969, 0.7807], ["H", "4e", 0.2434, 0.0405, 0.8714], ["H", "4e", 0.3609, 0.7036, 0.9373], ["H", "4e", 0.3707, 0.5135, 0.2392], ["Br", "4e", 0.2948, 0.1195, 0.2182]], "relaxed_in": "r²SCAN+rVV10", "starting_structure": "a calculated one from the Materials Project"}, "ground_state": {"method": "r²SCAN+rVV10", "program": "dft", "energy_above_hull_meV_per_atom": 0, "magnetic_order": "none"}, "notes_on_the_results": {"notes": ["The conductivity isn't settled, since the calculation gives its phonons a mean width of 34.0% of their frequencies, counting none as over 100%, which is too wide for the method, whose limit is 8%. That width may be the method's error, since the crystal has stiff bonds, with phonons up to 3680 cm⁻¹, and where such bonds swing, as in a molecular ion, this method can overstate four-phonon scattering. Without four-phonon scattering, whose calculated rates are unsure once they are so high, the mean width would be 4.8%. The fitted force constants give no imaginary phonon.", "Much of the heat would pass by tunnelling between modes, which this method overestimates in a crystal of weakly bound layers, chains or molecules. The solution itself came to 2.09 W/(m K), as a mean over directions. That and the figures below may be far off, and count as no values. In our tests, crystals that were too anharmonic mostly came out at 0.4 to 0.9 times their measured conductivities, but CuI at 4 times. The force constants were fitted to the forces in 70 randomly displaced supercells, with Born charges found by perturbation theory with r²SCAN.", "By direction, the solution came to 2.28 W/(m K) along a, 1.96 along b and 1.80 along c, and its principal values are 1.78, 1.96 and 2.54. The lowest lies 11° from c. The lowest isn't settled, since much of it is tunnelling between modes, which this method overestimates across weakly bound layers or chains.", "The heat capacity is 2.06 MJ/(m³ K). In displacements as large as classical thermal motion's, the cubic forces are 23% of the harmonic ones. The strongest bonds set that figure, which says little of a loosely held atom. Over all the modes, most of which carry little heat, the phonons' widths are on average 34.0% of their frequencies, and would be 4.8% without four-phonon scattering. Four-phonon collisions make 58% of the scattering of those that carry the heat.", "Half of the heat is carried by phonons below 29 cm⁻¹, and nine tenths below 72, in a spectrum that reaches 3680 and whose widest gap runs from 1660 to 3500. Half is carried by free paths of over 6.2 nm, in modes that hold 0.57% of the heat capacity. Half is carried by phonons that are faster than 1.7 km/s, and half by those that live longer than 3.6 ps. These medians follow whichever modes still carry the heat, so more scattering can raise them.", "By frequency, in steps of 20 cm⁻¹ from zero, the shares of the heat are 14, 54, 19, 6, 2 and 2%, with 4% above 120. By branch, counted from the lowest at each wavevector, the first 6 carry 22, 33, 18, 3, 7 and 1%, and the other 90 together 16%.", "These are the 8 modes with the largest shares of the heat on this mesh of 147 wavevectors, each with its number of equivalent wavevectors, its frequency, speed and lifetime, and their joint share: branch 2 at q = (0, 1/3, 0), ×2, 22 cm⁻¹, 1.9 km/s, 11 ps, 5.2%; branch 3 at q = (0, 0, 1/7), ×2, 29 cm⁻¹, 3.5 km/s, 5.3 ps, 4.8%; branch 3 at q = (1/7, 0, 0), ×2, 28 cm⁻¹, 3.4 km/s, 5.3 ps, 4.7%; branch 3 at q = (1/7, 0, −1/7), ×2, 28 cm⁻¹, 3.1 km/s, 5.6 ps, 4.3%; branch 2 at q = (0, 0, 1/7), ×2, 16 cm⁻¹, 1.9 km/s, 16 ps, 4.1%; branch 2 at q = (1/7, 1/3, 0), ×4, 25 cm⁻¹, 1.8 km/s, 5.6 ps, 3.1%; branch 1 at q = (1/7, 1/3, −1/7), ×4, 25 cm⁻¹, 1.8 km/s, 4.9 ps, 2.9%; branch 2 at q = (0, 1/3, 1/7), ×4, 26 cm⁻¹, 1.7 km/s, 5.0 ps, 2.6%. The modes nearest Γ also stand for the longer waves that the mesh misses, so their shares, and those of the lowest frequencies, depend on the mesh. The four-phonon rates are sampled at random, so the lifetime and share of a mode that is scattered mostly that way can be far off.", "It would be 25% higher without four-phonon scattering, the same with one isotope of each element, and the same by relaxation times. Tunnelling between modes gives 87% of it, or 1.8 W/(m K), which is left out of the shares of the heat above. Our own correction for the longest sound waves, which phono3py's mesh samples poorly, gives 3% of the conductivity. In grains of 100 nm, whose walls scatter every phonon, it is 2.07 W/(m K), or 99% as much. That includes 1.8 W/(m K) of tunnelling, which was calculated again with the walls' scattering added to the modes' widths. Of the heat in those grains, tunnelling aside, half is carried below 29 cm⁻¹ and nine tenths below 75, and the lowest three branches carry 71%. Tunnelling isn't calculated again for the mean values without four-phonon scattering and with one isotope of each element, but is held at 1.8 W/(m K).", "By the fitted force constants, the lowest optical mode at Γ is 47 cm⁻¹, with 70% of its kinetic energy on Br and 19% on O; and the lowest mode of the waves that double the cell, at q = (1/2, 0, 0), is 26 cm⁻¹, moving the atoms mostly along b, with 62% of its kinetic energy on Br, 21% on O (11% on O2) and 15% on Na. Under 40 cm⁻¹ the fit can be off by tens of cm⁻¹, and can hide a weak instability. A mode can be low because its atoms are heavy, so these shares needn't show which atom is held most loosely.", "At 300 K its phonons are strongly damped. Heat then also shifts their frequencies, which is left out, and can change the value by a third or more. The widths and the four-phonon share may be too high, and the conductivity too low, since the crystal has stiff bonds, with phonons up to 3680 cm⁻¹, and where such bonds swing, as in a molecular ion, this method can overstate four-phonon scattering. Hydrogen's zero-point motion is large, and its effect on the force constants is left out. In our test, r²SCAN gave LiH 1.5 times its measured conductivity, and NaH 3 times a pressed pellet's.", "A separate calculation of its harmonic spectrum, by frozen waves, found no imaginary mode at its own wavevectors."]}, "run_times": {"this_property": ["Drawing of randomly displaced supercells: 4 s on 4 vCPUs (AMD EPYC).", "r²SCAN+rVV10 single point, 74 runs: from 5 s (96 atoms, 2 k-points) to 19 s (160 atoms, 4 k-points) on 16 vCPUs, summing to 12 min.", "r²SCAN DFPT permittivity and Born charges with their ground state (32 atoms, 24 k-points, further k-points of its own for the field's response): 20 s on 16 vCPUs (AMD EPYC).", "phono3py and FourPhonon, phonon Boltzmann transport with three-phonon scattering and randomly sampled four-phonon processes, after a fit of force constants to given forces (32 atoms, 147 three-phonon q-points): 11 min on 16 vCPUs (AMD EPYC).", "Together these used 6.1 vCPU-hours."]}}